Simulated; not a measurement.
{"formula": "KV5Se8", "space_group": "Cm", "property": "lattice thermal conductivity", "of": {"temperature_K": 600}, "method": {"name": "the phonons' Boltzmann equation with three-phonon, four-phonon and isotope scattering but none by spins, and wave-like tunnelling between branches, on forces from r²SCAN", "program": "The DFT code, phono3py 4.13 and FourPhonon 1.3, with our own scripts for the force constants", "known_error": "In our test of r²SCAN near 300 K on 7 crystals with such strongly damped phonons, it was typically a factor of 1.4 from the measured value, and mostly too low. None of those was a metal or a magnet, or held hydrogen."}, "notes": ["The crystal is taken as perfectly ordered, and any mixing of its elements on one kind of site, as in a solid solution, would usually lower the conductivity, and greatly if their masses differ widely.", "The conductivity is a mean over directions, for the perfect lattice as it is at 0 K, whether or not that survives to this temperature.", "The force constants were fitted to the forces in 142 randomly displaced supercells, without the long-range forces of Born charges, for which the crystal's gap in r²SCAN is too narrow.", "The forces are those of the ferromagnetic state that was calculated, at 0 K. Heat that the spins carry is left out, and so is their scattering of phonons. That scattering would lower the lattice's part, above all where the spins are disordered. In our test at 300 K, MnF₂, MnO and MnTe, and NiO and Fe₂O₃ with a U, came out at 0.7 to 1.4 times their measured conductivities, but Cr₂O₃ at 3.4 times.", "The strongest bonds set the cubic forces' share, which says little of a loosely held atom.", "The carriers' medians are weighted by the heat that each mode carries, and that of the free path needn't be the product of the other two. These medians follow whichever modes still carry the heat, so more scattering can raise them.", "The carriers' speed along a direction is only its part that way, and the figures that name no direction are of the mean.", "Branches are counted from the lowest at each wavevector.", "The phonons' mesh has 630 wavevectors, and a listed mode's share of the heat is that of all its equivalent wavevectors together. The modes nearest Γ also stand for the longer waves that the mesh misses, so their shares, and those of the lowest frequencies, depend on the mesh. The four-phonon rates are sampled at random, so the lifetime and share of a mode that is scattered mostly that way can be far off.", "Tunnelling between branches is in the conductivity, and is left out of the shares of the heat and of the medians.", "An element's sites are numbered in the order in which the structure lists them.", "The heat capacity and the diffusivity too are the vibrations' alone.", "Wavevectors q are in the reciprocal axes of the conventional cell.", "The remaining notes are on the crystal's structure and ground state.", "r²SCAN can choose the wrong magnetic order, or give one to a crystal that really has none."], "caution": "Some of these results are doubtful; see the notes after them.", "structure": {"cell": {"a": 18.821, "b": 3.675, "c": 8.963, "beta": 105.25}, "sites": [["K", "2a", 0, 0, 0], ["V", "2a", 0.1523, 0, 0.4875], ["V", "2a", 0.2192, 0, 0.8636], ["V", "2a", 0.5132, 0, 0.5004], ["V", "2a", 0.7951, 0, 0.1615], ["V", "2a", 0.8468, 0, 0.5268], ["Se", "2a", 0.0799, 0, 0.6773], ["Se", "2a", 0.2631, 0, 0.3493], ["Se", "2a", 0.3443, 0, 0.0199], ["Se", "2a", 0.4224, 0, 0.6832], ["Se", "2a", 0.5884, 0, 0.3127], ["Se", "2a", 0.6689, 0, 0.999], ["Se", "2a", 0.7409, 0, 0.6658], ["Se", "2a", 0.9305, 0, 0.3495]], "relaxed_in": "r²SCAN", "starting_structure": "a calculated one from the Materials Project"}, "values": {"conductivity_W_per_m_K": 0.95, "conductivity_by_axis_W_per_m_K": {"a": 0.73, "b": 1.4, "c": 0.62}, "principal_conductivities_W_per_m_K": [0.58, 0.82, 1.4], "isotopically_pure_conductivity_W_per_m_K": 0.96, "conductivity_in_100_nm_grains_W_per_m_K": 0.84, "conductivity_by_axis_within_one_100_nm_grain_W_per_m_K": {"a": 0.63, "b": 1.3, "c": 0.55}, "frequency_below_which_heat_is_carried_in_100_nm_grains_cm-1": {"50%": 43, "90%": 112}, "percent_of_heat_by_the_lowest_three_branches_in_100_nm_grains": 68, "lattice_thermal_diffusivity_mm2_per_s": 0.5, "isochoric_heat_capacity_MJ_per_m3_K": 1.91, "heat_carriers": {"median_free_path_nm": 12, "median_speed_km_per_s": 2.2, "median_lifetime_ps": 4.6, "percent_of_heat_capacity_that_carries_half_the_heat": 0.64}, "heat_carriers_along_the_best_direction": {"median_speed_km_per_s": 1.7, "median_lifetime_ps": 3.4, "percent_of_heat_capacity_that_carries_half_the_heat": 0.71}, "heat_carriers_along_the_worst_direction": {"median_speed_km_per_s": 1.5, "median_lifetime_ps": 5.9, "percent_of_heat_capacity_that_carries_half_the_heat": 0.23}, "frequency_below_which_heat_is_carried_cm-1": {"50%": 40, "90%": 103}, "percent_of_heat_by_frequency_cm-1": {"0 to 40": 53, "40 to 60": 16, "60 to 80": 10, "80 to 100": 10, "100 to 120": 4, "120 to 140": 2, "over 140": 4}, "percent_of_heat_by_branch": {"1": 21, "2": 25, "3": 27, "4": 4, "5": 3, "6": 3, "7 to 42": 18}, "modes_that_carry_the_most_heat": [{"branch": 3, "at": "q = (0, 1/15, 0)", "equivalent_wavevectors": 2, "frequency_cm-1": 30, "speed_km_per_s": 4.8, "lifetime_ps": 18, "percent_of_heat": 5.0}, {"branch": 3, "at": "q = (1/3, 1/15, 0)", "equivalent_wavevectors": 4, "frequency_cm-1": 40, "speed_km_per_s": 4.5, "lifetime_ps": 6.7, "percent_of_heat": 2.7}, {"branch": 3, "at": "q = (1/3, 0, 0)", "equivalent_wavevectors": 2, "frequency_cm-1": 26, "speed_km_per_s": 4.2, "lifetime_ps": 13, "percent_of_heat": 2.7}, {"branch": 2, "at": "q = (0, 1/15, 1/7)", "equivalent_wavevectors": 4, "frequency_cm-1": 21, "speed_km_per_s": 2.5, "lifetime_ps": 18, "percent_of_heat": 2.1}, {"branch": 3, "at": "q = (0, 0, 1/7)", "equivalent_wavevectors": 2, "frequency_cm-1": 23, "speed_km_per_s": 4.1, "lifetime_ps": 12, "percent_of_heat": 2.1}, {"branch": 3, "at": "q = (1/3, 1/15, −1/7)", "equivalent_wavevectors": 4, "frequency_cm-1": 38, "speed_km_per_s": 4.0, "lifetime_ps": 6.3, "percent_of_heat": 1.9}, {"branch": 2, "at": "q = (1/3, 1/15, 0)", "equivalent_wavevectors": 4, "frequency_cm-1": 22, "speed_km_per_s": 2.6, "lifetime_ps": 14, "percent_of_heat": 1.9}, {"branch": 3, "at": "q = (0, 1/15, 1/7)", "equivalent_wavevectors": 4, "frequency_cm-1": 37, "speed_km_per_s": 4.5, "lifetime_ps": 4.3, "percent_of_heat": 1.6}], "heat_capacity_weighted_anharmonic_linewidth_percent_of_frequency": 5.3, "cubic_forces_at_classical_thermal_displacements_percent_of_harmonic": 26, "four_phonon_percent_of_heat_carrying_phonons_scattering": 17, "tunnelling_percent_of_conductivity": 26}, "ground_state": {"method": "r²SCAN", "program": "dft", "energy_above_hull_meV_per_atom": 0, "magnetic_order": "ferromagnetic", "kind_of_order_is_decided_in_this_method": false}, "notes_on_the_results": {"notes": ["The direction of the lowest principal value lies 25° from c.", "The conductivity would be 20% higher without four-phonon scattering, and unchanged in the relaxation-time approximation.", "Our own correction for the longest sound waves, which phono3py's mesh samples poorly, gives 11% of the conductivity.", "The grains' walls are taken to scatter every phonon. The conductivity in grains includes 0.24 W/(m K) of tunnelling, which was calculated again with the walls' scattering added to the modes' widths. The values by axis within one grain include tunnelling.", "Tunnelling isn't calculated again for the mean values without four-phonon scattering and with one isotope of each element, but is held at 0.24 W/(m K).", "By the fitted force constants, the lowest optical mode at Γ is 62 cm⁻¹, moving the atoms mostly along a, with 46% of its kinetic energy on K, 38% on Se and 16% on V; and the lowest mode of the waves that double the cell, at q = (1, 0, 1/2), is 30 cm⁻¹, with 69% of its kinetic energy on Se (14% on Se3 and 14% on Se6) and 28% on V. Under 40 cm⁻¹ the fit can be off by tens of cm⁻¹, and can hide a weak instability. A mode can be low because its atoms are heavy, so these shares needn't show which atom is held most loosely.", "At 600 K its phonons are strongly damped. Heat then also shifts their frequencies, which is left out, and can change the value by a third or more.", "A separate calculation of its harmonic spectrum, by frozen waves, found no imaginary mode at its own wavevectors.", "The remaining notes are on the crystal's structure and ground state.", "The crystal's relaxation began in space group C2/m with 14 atoms in the primitive cell, and didn't keep that symmetry.", "The magnetic order is undecided, since an order that lay near or below parallel spins in rougher runs has no final run on this structure.", "Calculated moments can open a gap as narrow as this crystal's in one that is really a metal, as r²SCAN's do in TaSe₂, though a real gap may also be wider."]}, "run_times": {"this_property": ["Drawing of randomly displaced supercells: 2 s on 4 vCPUs (AMD EPYC).", "r²SCAN single point, 146 runs (spin-polarised): from 62 s (42 atoms, 21 k-points) to 13 min (70 atoms, 32 k-points) on 16 vCPUs, summing to 8.9 h.", "phono3py and FourPhonon, phonon Boltzmann transport with three-phonon scattering and randomly sampled four-phonon processes, after a fit of force constants to given forces (14 atoms, 630 three-phonon q-points): 9.7 min on 16 vCPUs (AMD EPYC).", "Together these used 145 vCPU-hours."]}}